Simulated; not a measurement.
{"property": "how strain changes a hop's barrier", "host": "wurtzite GaN", "formula": "GaN", "defect": "an interstitial Cl", "symbol": "Cl_i", "method": "Plane-wave PAW DFT, in a supercell of 156 sites with one k-point away from Γ, Gaussian smearing of 0.01 eV and no symmetry, at 0 K and without vibrations, dispersion or spin–orbit coupling. The starts are the lowest form and the highest saddle of the lowest path for long-range travel that a search with elastic bands had found in r²SCAN, without strain and with an older build. r²SCAN relaxed the atoms to 0.005 eV/Å without strain, and to 0.01 at each strain of the series. The saddle, to twice those forces, came from a minimum-mode search that tested its curvature and order once but not its ends, and was mostly followed by relaxations across that mode and our own Newton steps along it. HSE06 and PBEsol each moved the atoms again, without strain. Each method has its own lattice and elastic constants, and its cutoff's middle is 570 eV in r²SCAN, 510 eV in HSE06 and 510 eV in PBEsol. Each relaxed cell was searched for lower electronic states. A strained one starts from the unstrained structure and magnetic order, so another form may come lower under strain. Dipoles come from the stress less the perfect supercell's, averaged over the defect's own symmetry. Charged formation energies have Kumagai and Oba's correction, with r²SCAN's static permittivity and its slope in the strain. Their dipoles take the band edge's own slope, in place of the program's estimated offset. A barrier is a plain difference of energies.", "known_error": "This kind missed its check against measurements. The main methods missed five measured migration volumes, all small, by 93% of their mean size on average. Only one was in a host with a gap, germanium, where r²SCAN has the right sign but over twice the size. No saddle's anisotropy was checked. A migration volume can depend on the supercell's size, mostly in oxides and Ge. In r²SCAN a larger supercell changed 13 of 77 migration volumes by over 10% and 0.5 Å³, with a median of 19% among those. Ten of them were among the 32 in oxides, and two among the five in Ge.", "definitions": "Strain and stress are positive in tension. The conventional cell's a lies along x and its b in the plane of x and y, and tensors are listed as xx, yy, zz, yz, xz and xy. The elastic dipole is minus the formation energy's slope in the strain, with the atoms' chemical potentials fixed. The relaxation volume is that energy's slope in the pressure, where 1 Å³ is 6.24 meV/GPa. It's the crystal's change of volume at a fixed number of sites. An atom's listed neighbours are only its nearest, and may leave out bonds that are over about a tenth longer. A charged defect's values depend on where its electrons go, and have the Fermi level tied to the valence band's top unless they name the conduction band. Where a strain splits either edge, dipoles and slopes take its mean. The barrier is the saddle's energy over the lowest form's, which needn't lie beside it, and leaves out the defect's formation. The migration dipole is the saddle's less the mean over the lowest form's orientations, and a positive migration volume means that pressure raises the barrier. Under biaxial strain the crystal is a film on the named plane with a free face, and under uniaxial stress a bar along the named direction with free sides, both by linear elasticity. Slopes are for the printed orientation under each equivalent plane or direction. The series takes at each sign the one that lowers the energy most, as if the defect could turn, and does so for the form and the saddle separately, so it gives the easiest copy of this hop, which needn't be enough for long-range travel. The barrier's slopes hold only while a strain splits the lowest form's orientations by less than kT.", "notes": ["Another form lay within 0.15 eV of the lowest, and could fall below it under strain.", "This charge needn't be the stable one at a given Fermi level.", "The series changes the barrier by more than the margin at which the search met another saddle on this path. No such rival was strained, so at the larger strains this needn't be the barrier to travel.", "At a biaxial strain of +1% in r²SCAN, the lowest form may have changed its form, as an atom moved 0.35 Å and its energy is 76 meV lower than the stresses account for.", "At a biaxial strain of +2% in r²SCAN, the lowest form may have changed its form, as an atom moved 0.39 Å.", "At a uniaxial strain of +1% in r²SCAN, the lowest form may have changed its form, as an atom moved 0.31 Å and its energy is 31 meV lower than the stresses account for."], "host_crystal": {"space_group": "P6_3mc", "a_b_c_Å": {"r²SCAN": [3.184, 3.184, 5.184], "HSE06": [3.185, 3.185, 5.178], "PBEsol": [3.183, 3.183, 5.185]}, "volume_per_atom_Å3": {"r²SCAN": 11.38, "HSE06": 11.37, "PBEsol": 11.37}, "bulk_modulus_GPa": {"r²SCAN": 196, "HSE06": 199, "PBEsol": 189}, "elastic_constants_in_r²SCAN_GPa": {"C11": 362, "C12": 133, "C13": 94, "C33": 400, "C44": 98, "C66": 115}, "band_gap_eV": {"r²SCAN": 2.37, "HSE06": 3.22, "PBEsol": 1.89}, "gap_under_pressure_meV_per_GPa": {"r²SCAN": 35.7, "HSE06": 38.6, "PBEsol": 34.9}}, "lowest_form": {"charge": 1, "net_spin_μB": 0, "structure_in_r²SCAN": {"point_group_within_0.1_Å": "m", "in_words": "One Cl lies between the sites, with 1 N at 1.69 Å and 2 Ga at 2.19 to 2.33 Å. One Ga lies between the sites, with 3 N at 1.91 to 2.01 Å, 1 N at 2.17 Å, 1 Cl at 2.19 Å and 2 Ga at 2.64 Å. One N has 1 Cl at 1.69 Å and 2 Ga at 1.92 to 1.93 Å, and lies 0.70 Å from a site of N, which in the perfect crystal has 4 neighbours at a mean 1.95 Å. A site of Ga, which in the perfect crystal has 4 neighbours at a mean 1.95 Å, is empty, with 3 N at 2.10 Å and 1 N at 2.64 Å from its middle. The host's other largest moves are Ga by 0.37 Å.", "nearest_atoms_Å": ["Ga -0.15 0.09 -1.68", "N -0.19 0.11 1.95", "Cl 0.41 -0.24 0.41", "N -0.10 1.98 -1.50", "N -1.77 -0.91 -1.50", "Ga -0.11 2.03 2.07", "Ga -1.81 -0.92 2.06", "N 1.59 -0.92 -1.53", "N -0.09 0.05 -3.85", "Ga 1.76 -1.02 2.15", "Ga -0.08 2.04 -3.44", "Ga -1.81 -0.95 -3.45"]}, "Bader_charges_and_volumes_in_r²SCAN": "Cl -0.19 e and 15.7 Å³; Ga +1.67 e and 8.3 Å³; N -1.20 e and 11.3 Å³; the perfect host's Ga +1.67 e and 9.2 Å³; the perfect host's N -1.67 e and 13.6 Å³", "elastic_dipole_eV": {"r²SCAN": [20.8, 17.2, 31.9, -1.1, 1.9, -3.2], "HSE06": [21.2, 17.3, 30.8, -1.0, 1.7, -3.4], "PBEsol": [19.4, 16.1, 30.7, -1.2, 2.1, -2.9]}, "relaxation_volume_Å3": {"r²SCAN": 19.0, "HSE06": 18.6, "PBEsol": 18.7}, "relaxation_volume_with_the_Fermi_level_at_the_conduction_band_Å3": {"r²SCAN": 24.7, "HSE06": 24.8, "PBEsol": 24.3}}, "saddle": {"charge": 1, "net_spin_μB": 0, "structure_in_r²SCAN": {"point_group_within_0.1_Å": "m", "in_words": "One Cl lies between the sites, with 1 N at 1.82 Å, 1 N at 2.08 Å, 1 Ga at 2.12 Å and 1 Ga at 2.42 Å. One Ga lies between the sites, with 2 N at 1.81 Å and 1 Cl at 2.12 Å. A site of Ga, which in the perfect crystal has 4 neighbours at a mean 1.95 Å, is empty, with 3 N at 2.23 to 2.25 Å and 1 N at 2.45 Å from its middle. The host's other largest moves are N by 0.50 Å, N by 0.30 Å and N by 0.30 Å.", "nearest_atoms_Å": ["Ga 0.00 -0.91 -0.51", "Cl 0.00 0.96 0.49", "N 1.77 -1.19 -0.73", "N -1.77 -1.18 -0.74", "N 0.00 2.26 -0.79", "N 0.00 -0.12 2.26", "Ga 0.00 1.84 2.75"]}, "Bader_charges_and_volumes_in_r²SCAN": "Cl -0.17 e and 15.0 Å³; Ga +1.56 e and 9.6 Å³", "elastic_dipole_eV": {"r²SCAN": [20.5, 34.2, 21.5, 1.4, 0.0, 0.0], "HSE06": [20.3, 33.5, 21.0, 1.8, 0.0, 0.0], "PBEsol": [19.4, 32.5, 20.1, 1.2, 0.0, 0.0]}, "relaxation_volume_Å3": {"r²SCAN": 20.7, "HSE06": 20.1, "PBEsol": 20.4}, "relaxation_volume_with_the_Fermi_level_at_the_conduction_band_Å3": {"r²SCAN": 26.4, "HSE06": 26.2, "PBEsol": 26.0}}, "hop": {"largest_moves_between_its_ends": "Ga by (0.0, 0.8, -1.2) Å and Cl by (0.0, -0.7, 0.9) Å", "barrier_eV": {"r²SCAN": 1.02, "HSE06": 1.14, "PBEsol": 0.88}, "migration_dipole_eV": {"r²SCAN": [1.5, 15.2, -10.4, 1.4, 0.0, 0.0], "HSE06": [1.0, 14.2, -9.9, 1.8, 0.0, 0.0], "PBEsol": [1.6, 14.7, -10.6, 1.2, 0.0, 0.0]}, "migration_volume_Å3": {"r²SCAN": 1.7, "HSE06": 1.4, "PBEsol": 1.7}, "slopes_of_the_barrier": {"meV_per_%_of_biaxial_strain": {"(0 0 1)": {"r²SCAN": -215, "HSE06": -200, "PBEsol": -215}}, "meV_per_%_of_strain_under_uniaxial_stress": {"[1 0 0]": {"r²SCAN": 18, "HSE06": 19, "PBEsol": 15}, "[1 1 0], [0 1 0]": {"r²SCAN": -118, "HSE06": -112, "PBEsol": -115}}}, "classical_rates_with_an_assumed_prefactor_of_1e13_per_s": {"at_400_°C": {"log10_of_hops_per_s": {"r²SCAN": 5.4, "HSE06": 4.5, "PBEsol": 6.4}, "factor_at_1_GPa_of_pressure": {"r²SCAN": 0.83, "HSE06": 0.86, "PBEsol": 0.84}, "range_of_the_methods_in_decades": 1.9}, "at_1000_°C": {"log10_of_hops_per_s": {"r²SCAN": 9.0, "HSE06": 8.5, "PBEsol": 9.5}, "factor_at_1_GPa_of_pressure": {"r²SCAN": 0.91, "HSE06": 0.92, "PBEsol": 0.91}, "range_of_the_methods_in_decades": 1.0}}}, "agreement_of_the_methods": "Each of the defect's volumes and slopes has 3 methods. Of the 8 that aren't close to zero, they agree on every sign, and their range is a median 4% of the largest size.", "series_in_r²SCAN": {"hydrostatic_pressure": {"volume_change_%": [-1.5, 0.0, 1.5], "pressure_GPa": [3.05, 0.0, -2.84], "lowest_form": {"mean_distance_from_Cl_to_its_1_nearest_N_Å": [1.683, 1.686, 1.662]}, "saddle": {"mean_distance_from_Cl_to_its_1_nearest_N_Å": [1.819, 1.825, 1.831]}, "barrier_eV": [1.048, 1.017, 1.005]}, "biaxial_strain_on_(0 0 1)": {"strain_%": [-2.0, -1.0, 0.0, 1.0, 2.0], "stress_GPa": [-9.67, -4.67, 0.0, 4.32, 8.31], "volume_change_per_unit_strain": 1.53, "lowest_form": {"mean_distance_from_Cl_to_its_1_nearest_N_Å": [1.682, 1.686, 1.686, 1.654, 1.656]}, "saddle": {"mean_distance_from_Cl_to_its_1_nearest_N_Å": [1.791, 1.808, 1.825, 1.833, 1.826]}, "barrier_eV": [1.546, 1.262, 1.017, 0.969, 0.944]}, "uniaxial_stress_along_[1 0 0]_unless_another_is_named": {"strain_%": [-1.0, 0.0, 1.0], "stress_GPa": [-3.1, 0.0, 2.98], "volume_change_per_unit_strain": 0.52, "lowest_form": {"direction": ["[1 1 0]", null, "[1 0 0]"], "mean_distance_from_Cl_to_its_1_nearest_N_Å": [1.686, 1.686, 1.655]}, "saddle": {"direction": ["[1 0 0]", null, "[1 1 0]"], "mean_distance_from_Cl_to_its_1_nearest_N_Å": [1.826, 1.825, 1.831]}, "barrier_eV": [1.048, 1.017, 0.992]}}, "run_times": ["r²SCAN relaxation and search for lower states of the perfect supercell, in the DFT code (156 atoms): 181 s on 8 vCPUs (AMD EPYC).", "r²SCAN relaxation and search for lower states, in the DFT code, 2 runs (157 atoms): 165 to 171 s each on 8 vCPUs (AMD EPYC).", "r²SCAN relaxations and searches for lower states under strain of the perfect supercell, in the DFT code, 4 runs (156 atoms): 207 to 513 s each on 8 vCPUs (AMD EPYC).", "r²SCAN relaxations and searches for lower states under strain, in the DFT code (157 atoms): 1,028 s on 8 vCPUs (AMD EPYC).", "r²SCAN saddle search and search for lower states, in the DFT code (157 atoms): 582 s on 8 vCPUs (AMD EPYC).", "r²SCAN saddle searches and searches for lower states under strain, in the DFT code (157 atoms): 1,013 s on 8 vCPUs (AMD EPYC).", "HSE06 relaxation and search for lower states of the perfect supercell, in the DFT code (156 atoms): 30 s on one H200.", "HSE06 relaxation and search for lower states, in the DFT code (157 atoms): 31 s on one H200.", "HSE06 saddle search and search for lower states, in the DFT code (157 atoms): 42 s on one H200.", "PBEsol relaxation and search for lower states of the perfect supercell, in the DFT code (156 atoms): 77 s on 8 vCPUs (AMD EPYC).", "PBEsol relaxation and search for lower states, in the DFT code (157 atoms): 99 s on 8 vCPUs (AMD EPYC).", "PBEsol saddle search and search for lower states, in the DFT code (157 atoms): 107 s on 8 vCPUs (AMD EPYC)."]}